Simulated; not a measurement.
{"material": "amorphous SiO₂/largely crystalline HfO₂ with an oxide layer of Be, at 3.6×10¹⁴ cations/cm²", "family": "thinner and thicker dipole layers between amorphous silica and largely crystalline hafnia", "design": {"dopant": "Be", "codopant": null, "share": 50, "cations": 4}, "added_cations_1e14_per_cm2": {"Be": 3.63}, "method": "Learned potentials made this structure. NEP89 quenched the two films, and PET-MAD relaxed them, and then, with every mass set to 25 u, melted the middle of the stack at 5000 K, held it at 3200 K for 4.5 ps, cooled it to 1400 K in 9 ps and then to 100 K, and relaxed it. r²SCAN at 500 eV (PAW, Γ point, dipole correction) then relaxed it for up to 12 steps, towards 0.12 eV/Å. Atoms tagged 0 stayed where the potentials put them, and those tagged 2 moved as one body. The undoped stacks' and crystalline oxides' values were calculated beforehand in the DFT code, with the same PAW files. A threshold shift is the vacuum step of a blank, which is the same stack with a layer of HfO₂, less this stack's. The blank's layer has as many cations as this one. What HSE06 adds to the blank is taken from a blank with eight. No cell was tested for whether bonds still join the silica to the hafnia.", "check_against_measurements": "At this dose the method failed its check. With La, Al and Y, mean shifts from the blank were 0.165 V off, where predicting no shift gives 0.166, though the three came out in the measured order. From the stack with no layer, which wasn't the check's zero, they were 0.05 V off. The measured values were interpolated or scaled from other doses, and the other elements and quantities are unchecked at this one. No measured shift was compared for Be.", "limits": "There is no silicon channel, gate metal or fixed charge, and the layer was put at the interface by hand. The potentials have no explicit long-range electrostatics. PET-MAD's energies favour large dipoles more than r²SCAN's do, so it probably exaggerates differences between layers. The slab's free faces can set its gap. The melt's height is fixed by an assumed volume for each oxide, which the added thickness mostly repeats.", "note": "This is one small glass. Its step scatters from glass to glass by 0.6 to 1.2 V, depending on the layer, so only the mean of many is a prediction. A state's shares are as the DFT code divides it among the atoms, and another division would give other shares.", "zero_of_the_shifts": "The blank only adds HfO₂ to HfO₂, which should shift nothing, yet its vacuum step lies 0.21 ± 0.05 V from that of the stack with no layer, for an unknown cause. So the zero of these shifts is unsure by about that much, and those from the blank were mostly more negative than the measured ones.", "threshold_shift_of_all_cells_V": {"mean": 0.007, "standard_error": 0.064, "cells": 128, "mean_from_the_stack_with_no_layer": 0.22}, "r2SCAN": {"vacuum_step_hafnia_less_silica_eV": -1.884, "slab_gap_eV": 3.847, "highest_filled_state_shares": {"O": 0.94, "Si": 0.04, "Hf": 0.01, "Be": 0.02}, "lowest_empty_state_shares": {"O": 0.41, "Si": 0.0, "Hf": 0.59, "Be": 0.0}, "threshold_shift_V": 0.223, "largest_force_left_eV_per_angstrom": 0.088, "dopants": {"Be": {"effective_coordination_number": 2.83, "oxygen_bond_angstrom": 1.545, "share_of_its_oxygens_on_Si": 0.78, "share_of_its_oxygens_on_Hf": 0.22}}, "Si_O_Si_bridges": 43, "oxygens_on_one_Si": 10, "O_O_bonds": 0}, "structure_from_the_learned_potentials": {"cell_angstrom": [10.5, 10.5, 27.0], "elements": "O Si O O O O Si O O O Si O O O Si O O Si O Si O Si O O O Si O Si Si O Si Si O O O O Si O O O O O Si O O O O O Si Si Si Si O O O O O O O O Si O O Si Si Si O O Si O Si O O Hf O Hf Hf Hf Hf O Hf O Hf Hf O O Hf O Hf O Hf O Hf O O Hf O O O Hf O Hf O O O O O O O O O O Hf O O O O O O O O O O O Hf Hf Hf O Hf O O Hf O O O O Hf O Hf O Hf O O O Be O Be O O Be O Be", "tags": "01010000100110100100010101110100001000111101111011010101101111101001001111221122122112121211222211111221222112212122211112221221111212111222212111111111", "positions_angstrom": [[2.121, 7.28, 5.183], [6.411, 8.7, 9.897], [10.264, 1.556, 7.918], [3.979, 1.807, 17.681], [2.691, 8.242, 7.672], [8.355, 8.876, 6.738], [4.831, 10.38, 6.067], [0.05, 10.174, 5.957], [7.107, 4.528, 10.072], [6.27, 8.581, 8.305], [0.687, 0.964, 6.694], [2.642, 9.203, 11.542], [1.473, 2.561, 9.906], [10.127, 7.461, 5.554], [1.374, 8.242, 11.322], [0.096, 8.623, 7.97], [5.405, 4.219, 6.333], [6.055, 5.772, 9.972], [1.073, 3.748, 7.523], [0.381, 2.865, 8.677], [3.674, 9.359, 5.488], [9.225, 4.541, 13.403], [3.021, 3.514, 5.66], [7.366, 9.879, 10.417], [0.8, 4.905, 5.199], [6.432, 6.039, 13.959], [4.464, 8.856, 16.029], [4.235, 4.853, 12.204], [0.868, 6.426, 5.767], [5.506, 4.903, 13.268], [1.425, 3.586, 5.948], [3.498, 0.993, 8.289], [4.831, 1.484, 5.593], [4.603, 10.494, 7.659], [4.816, 5.785, 11.034], [6.742, 6.724, 6.576], [9.913, 8.779, 6.508], [4.023, 2.496, 7.891], [3.309, 0.562, 9.806], [1.224, 4.366, 11.642], [9.605, 3.643, 9.39], [2.055, 9.876, 16.791], [6.857, 8.356, 6.82], [3.015, 5.356, 13.202], [1.287, 7.025, 12.379], [9.145, 2.974, 13.627], [6.865, 7.151, 10.258], [1.055, 6.288, 7.385], [1.43, 5.491, 12.772], [7.206, 8.88, 14.096], [1.317, 7.613, 8.275], [9.855, 9.774, 12.954], [0.813, 2.128, 5.544], [0.046, 9.104, 11.652], [2.126, 0.716, 7.437], [8.132, 2.298, 11.131], [3.686, 3.521, 11.451], [6.137, 9.443, 5.824], [8.986, 4.767, 11.801], [1.395, 7.498, 9.874], [3.916, 10.028, 10.923], [5.984, 4.044, 16.355], [0.209, 5.215, 13.886], [5.452, 5.758, 6.946], [8.473, 3.813, 10.554], [3.242, 7.932, 6.155], [4.287, 6.706, 6.339], [4.869, 8.858, 10.356], [4.372, 2.923, 6.348], [5.309, 5.519, 8.553], [2.105, 2.985, 11.391], [8.777, 8.793, 13.668], [5.948, 0.945, 16.465], [7.774, 5.422, 16.498], [2.488, 3.283, 19.796], [4.239, 4.697, 20.282], [4.22, 5.436, 16.494], [9.463, 2.948, 17.67], [4.238, 9.944, 20.295], [5.993, 5.809, 20.002], [5.879, 8.408, 17.498], [9.487, 3.279, 19.8], [0.738, 4.694, 20.282], [2.76, 8.184, 17.577], [5.955, 6.298, 15.507], [2.488, 0.557, 19.999], [9.272, 8.055, 17.716], [4.237, 8.57, 21.767], [0.576, 0.547, 15.917], [7.734, 3.322, 21.754], [3.946, 0.296, 16.21], [7.455, 7.002, 17.751], [9.489, 2.028, 21.384], [2.488, 8.531, 19.812], [4.235, 3.325, 21.753], [0.739, 9.942, 20.295], [2.005, 1.989, 12.643], [9.451, 6.728, 16.206], [0.708, 1.836, 17.739], [0.738, 5.718, 16.497], [4.087, 0.83, 14.27], [7.74, 4.695, 20.285], [0.738, 6.129, 21.813], [7.609, 9.586, 18.187], [4.239, 0.886, 21.812], [5.985, 3.284, 19.798], [5.986, 8.532, 19.812], [0.752, 4.494, 18.135], [7.858, 4.369, 18.186], [0.739, 0.885, 21.814], [0.741, 3.323, 21.752], [7.952, 5.354, 14.19], [2.489, 7.276, 21.391], [4.478, 6.928, 17.84], [7.744, 6.128, 21.815], [9.488, 0.552, 20.004], [5.99, 0.557, 20.001], [9.75, 9.7, 16.784], [6.544, 7.537, 13.384], [2.233, 1.67, 15.519], [0.77, 7.374, 17.85], [9.49, 5.807, 19.997], [9.486, 8.528, 19.81], [4.238, 6.13, 21.811], [5.868, 2.673, 17.757], [7.737, 9.942, 20.297], [5.989, 2.033, 21.382], [7.211, 8.903, 15.764], [2.37, 2.997, 17.634], [7.759, 1.818, 17.998], [0.37, 10.324, 14.078], [2.489, 2.033, 21.381], [6.539, 10.261, 13.702], [2.487, 5.809, 19.997], [2.469, 4.323, 16.146], [9.303, 1.595, 15.997], [7.866, 0.318, 16.571], [7.739, 0.883, 21.817], [9.49, 7.275, 21.391], [0.739, 8.57, 21.767], [5.99, 7.278, 21.393], [4.155, 4.308, 18.159], [7.734, 8.569, 21.768], [4.308, 9.636, 18.253], [7.986, 0.563, 11.067], [4.747, 0.443, 11.886], [5.177, 0.335, 13.294], [2.54, 6.743, 16.128], [9.534, 4.296, 16.206], [8.829, 2.005, 12.548], [8.981, 0.5, 12.318], [2.738, 1.569, 13.941]]}, "structure_after_r2SCAN": {"cell_angstrom": [10.5, 10.5, 27.0], "elements": "O Si O O O O Si O O O Si O O O Si O O Si O Si O Si O O O Si O Si Si O Si Si O O O O Si O O O O O Si O O O O O Si Si Si Si O O O O O O O O Si O O Si Si Si O O Si O Si O O Hf O Hf Hf Hf Hf O Hf O Hf Hf O O Hf O Hf O Hf O Hf O O Hf O O O Hf O Hf O O O O O O O O O O Hf O O O O O O O O O O O Hf Hf Hf O Hf O O Hf O O O O Hf O Hf O Hf O O O Be O Be O O Be O Be", "tags": "01010000100110100100010101110100001000111101111011010101101111101001001111221122122112121211222211111221222112212122211112221221111212111222212111111111", "positions_angstrom": [[2.121, 7.28, 5.183], [6.323, 8.608, 9.894], [10.264, 1.556, 7.918], [3.758, 1.099, 17.57], [2.691, 8.242, 7.672], [8.355, 8.876, 6.738], [4.831, 10.38, 6.067], [0.05, 10.174, 5.957], [7.071, 4.421, 10.096], [6.27, 8.581, 8.305], [0.687, 0.964, 6.694], [2.544, 9.148, 11.513], [1.4, 2.454, 9.908], [10.127, 7.461, 5.554], [1.369, 8.066, 11.309], [0.096, 8.623, 7.97], [5.405, 4.219, 6.333], [6.016, 5.671, 9.99], [1.073, 3.748, 7.523], [0.381, 2.865, 8.677], [3.674, 9.359, 5.488], [9.261, 4.273, 13.347], [3.021, 3.514, 5.66], [7.265, 9.782, 10.422], [0.8, 4.905, 5.199], [6.356, 5.526, 13.856], [4.324, 8.192, 15.847], [4.205, 4.555, 12.127], [0.868, 6.426, 5.767], [5.516, 4.377, 13.097], [1.425, 3.586, 5.948], [3.498, 0.993, 8.289], [4.831, 1.484, 5.593], [4.603, 10.494, 7.659], [4.758, 5.588, 11.032], [6.742, 6.724, 6.576], [9.913, 8.779, 6.508], [4.023, 2.496, 7.891], [3.292, 0.532, 9.8], [1.198, 4.168, 11.72], [9.592, 3.645, 9.357], [1.864, 9.178, 16.606], [6.857, 8.356, 6.82], [3.058, 5.076, 13.219], [1.396, 6.842, 12.384], [9.374, 2.704, 13.487], [6.781, 7.068, 10.281], [1.055, 6.288, 7.385], [1.47, 5.308, 12.816], [7.05, 8.36, 13.964], [1.317, 7.613, 8.275], [9.694, 9.425, 12.813], [0.813, 2.128, 5.544], [-0.069, 8.772, 11.536], [2.126, 0.716, 7.437], [8.203, 2.151, 11.06], [3.608, 3.273, 11.361], [6.137, 9.443, 5.824], [8.983, 4.624, 11.787], [1.432, 7.366, 9.852], [3.848, 9.945, 10.89], [5.736, 3.372, 16.159], [0.196, 5.025, 13.916], [5.452, 5.758, 6.946], [8.461, 3.708, 10.519], [3.242, 7.932, 6.155], [4.287, 6.706, 6.339], [4.764, 8.748, 10.309], [4.372, 2.923, 6.348], [5.309, 5.519, 8.553], [2.034, 2.77, 11.402], [8.593, 8.42, 13.45], [5.73, 0.295, 16.322], [7.544, 4.741, 16.381], [2.229, 2.5, 19.636], [3.979, 3.914, 20.122], [3.993, 4.745, 16.306], [9.231, 2.251, 17.508], [3.979, 9.161, 20.136], [5.733, 5.026, 19.842], [5.658, 7.673, 17.329], [9.228, 2.496, 19.64], [0.479, 3.911, 20.122], [2.521, 7.478, 17.424], [5.793, 5.687, 15.384], [2.229, -0.226, 19.84], [9.023, 7.386, 17.554], [3.978, 7.787, 21.608], [0.37, -0.103, 15.844], [7.475, 2.538, 21.595], [3.749, -0.396, 16.09], [7.232, 6.285, 17.643], [9.23, 1.245, 21.224], [2.228, 7.748, 19.652], [3.976, 2.542, 21.593], [0.48, 9.159, 20.136], [1.934, 1.724, 12.614], [9.216, 6.06, 16.089], [0.46, 1.13, 17.624], [0.514, 5.065, 16.348], [3.839, 0.26, 14.196], [7.481, 3.912, 20.126], [0.479, 5.346, 21.653], [7.357, 8.865, 18.028], [3.98, 0.103, 21.653], [5.726, 2.501, 19.638], [5.727, 7.749, 19.653], [0.524, 3.766, 17.97], [7.559, 3.604, 18.019], [0.48, 0.102, 21.654], [0.482, 2.54, 21.593], [7.875, 4.878, 14.118], [2.229, 6.493, 21.232], [4.237, 6.218, 17.66], [7.485, 5.345, 21.656], [9.229, -0.232, 19.845], [5.731, -0.226, 19.842], [9.553, 9.072, 16.714], [6.426, 7.011, 13.261], [1.999, 1.093, 15.482], [0.539, 6.704, 17.7], [9.23, 5.024, 19.838], [9.227, 7.745, 19.651], [3.979, 5.347, 21.652], [5.646, 1.995, 17.584], [7.478, 9.159, 20.138], [5.73, 1.25, 21.223], [7.101, 8.221, 15.618], [2.142, 2.295, 17.433], [7.54, 1.099, 17.868], [0.244, 9.835, 13.954], [2.23, 1.25, 21.222], [6.326, 9.743, 13.708], [2.228, 5.026, 19.837], [2.248, 3.67, 15.97], [9.063, 0.934, 15.818], [7.64, -0.344, 16.431], [7.48, 0.1, 21.658], [9.231, 6.492, 21.232], [0.479, 7.787, 21.608], [5.731, 6.495, 21.233], [3.914, 3.596, 17.972], [7.474, 7.786, 21.609], [4.069, 8.892, 18.09], [7.937, 0.449, 11.012], [4.732, 0.304, 11.869], [5.034, -0.058, 13.272], [2.31, 6.087, 15.963], [9.308, 3.643, 16.077], [8.956, 1.773, 12.426], [8.915, 0.254, 12.259], [2.536, 1.1, 13.902]]}, "run_times": ["melt and quench of 2 cells with the learned potential PET-MAD, 64 runs (152 atoms): 2,042 to 4,110 s each on 4 vCPUs (AMD EPYC, Intel Xeon).", "r²SCAN relaxation, 128 runs (152 atoms): 95 to 919 s each on 16 vCPUs (AMD EPYC, Intel Xeon).", "HSE06 single point, 4 runs (152 atoms): 384 to 696 s each on 16 vCPUs (AMD EPYC, Intel Xeon)."]}